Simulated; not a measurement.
{"formula": "Na2AgMnBr5", "space_group": "Cmc2_1", "property": "magnetic ground state among collinear orders", "method": {"name": "r²SCAN+U+rVV10 (U = 1.7 eV on Mn)", "program": "dft", "known_error": "On oxides and halides with a U in our tests, it told rightly whether a magnet has a net moment or is an antiferromagnet in 158 of 184, missed measured ordered moments by 0.3 μB on average, and gave an order to 10 of 11 that really have none. Its competing phases and elements may have used any of our builds. Put on one zero, their energies agreed within 0.13 meV per atom in nine of ten, but about one magnetic run in fifty ended in another state."}, "notes": ["The moments are spins alone, and a site's is that within a sphere whose radius is about 0.4 of its atom's shortest bond.", "In our tests on five chlorides and bromides, the gap in r²SCAN with a U was up to 1.5 eV too narrow."], "caution": "Some of these results are doubtful; see the notes after them.", "structure": {"cell": {"a": 4.075, "b": 19.779, "c": 11.728}, "sites": [["Na", "4a", 0, 0.0948, 0], ["Na", "4a", 0, 0.111, 0.3575], ["Ag", "4a", 0, 0.2293, 0.6942], ["Mn", "4a", 0, 0.4055, 0.1555], ["Br", "4a", 0, 0.0314, 0.7343], ["Br", "4a", 0, 0.3215, 0.3378], ["Br", "4a", 0, 0.3014, 0.0229], ["Br", "4a", 0, 0.363, 0.6805], ["Br", "4a", 0, 0.5187, 0.4716]], "relaxed_in": "r²SCAN+U+rVV10 (U = 1.7 eV on Mn)", "starting_structure": "a calculated one from the Alexandria database"}, "values": {"magnetic_order": "antiferromagnetic", "kind_of_order_is_decided_in_this_method": true, "net_moment_μB_per_formula_unit": 0.0, "site_moments_μB": {"Mn": [4.45, -4.45]}, "list_of_orders": [{"order": "the ground state's order (spins opposed in all of the Mn–Mn pairs at 4.08 Å, none at 6.95 Å and half at 8.74 Å)", "energy_meV_per_magnetic_atom": -16.9}, {"order": "spins opposed in all of the Mn–Mn pairs at 4.08 Å, half at 6.95 Å and half at 8.74 Å", "energy_meV_per_magnetic_atom": -16.4}, {"order": "spins opposed in all of the Mn–Mn pairs at 4.08 Å, all at 6.95 Å and half at 8.74 Å", "energy_meV_per_magnetic_atom": -15.9}, {"order": "spins opposed in none of the Mn–Mn pairs at 4.08 Å, all at 6.95 Å and all at 8.74 Å", "energy_meV_per_magnetic_atom": -1.1}, {"order": "parallel spins", "energy_meV_per_magnetic_atom": 0}]}, "ground_state": {"method": "r²SCAN+U+rVV10", "program": "dft", "energy_above_hull_meV_per_atom": 62}, "notes_on_the_results": {"notes": ["By their coarse meshes of k-points, the list's energies can be several meV off.", "The crystal's relaxation moved far from the starting structure.", "Spins are opposed in all of the Mn–Mn pairs at 4.08 Å.", "This is the lowest state found from 13 collinear starts. The list's distances and energies, per Mn, are from rougher runs with fewer k-points, on the structure relaxed from parallel spins. With the full k-points, and relaxed only where that promised a gain, this state lies 16.8 meV per Mn below parallel spins. Relaxing this order promised next to no gain, so its structure is the one to which the parallel start relaxed. The list leaves out further states, from −0.7 up."]}}